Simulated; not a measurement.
{"formula": "Ca4ZnAl3", "space_group": "Pmm2", "property": "orbital make-up of the electronic states", "method": {"name": "r²SCAN, with Löwdin's projections of the states", "program": "our DFT code", "known_error": "In our tests on 61 crystals, our DFT code and VASP agreed within 0.05 eV on a centre and 1 point on a share nine times in ten, but another choice of orbitals often changes a share by 10 to 60% of itself, and typically moves a centre by 0.1 eV, or by 0.3 for an early metal's d and 0.7 for a metal's p."}, "notes": ["Our DFT code projects the states on free atoms' orbitals, made orthogonal by Löwdin's method, and our own script averages over energy, so counts and shares are approximate.", "A shell's centre is the mean energy of the middle 80% of its filled states, over all its element's atoms, and its marks are the means around their 10% and 90% points. Its count includes its share of the bonds, so a formally empty shell has one too.", "In our tests against measurement (in arXiv:1505.05245 and arXiv:2007.11150), r²SCAN put the d states of Zn and Cd 1.6 to 3.2 eV too high.", "Energies are from the Fermi level, and states are counted down to −17 eV. A shell may have gaps between its marks, so its centre is a mean and needn't be a level. Weight in a distant band can pull a mark far out, and the centre too.", "Densities of states are of both spins, and are converged to about 5%, except beside narrow peaks and in dips. Those at the Fermi level are averaged over about 0.1 eV, so beside a steep edge they take in its tail.", "The rest of the states lies in shells that aren't named, such as most elements' outer s, or in no orbital, as between the atoms. Most metals' empty p shells aren't projected on, so their neighbours' counts and shares take in part of that weight.", "The empty d shell of Ca is projected on for the shares, and not for the counts.", "The d shell of Ca is wide enough to take in part of the neighbours' states, so its weight at the Fermi level can be too high."], "values": {"filled_shells": {"Zn 3d": {"electrons_per_atom": 10.0, "centre_eV": -7.17, "lower_mark_eV": -7.3, "upper_mark_eV": -7.1}, "Al 3p": {"electrons_per_atom": 3.1, "centre_eV": -1.64, "lower_mark_eV": -4.5, "upper_mark_eV": -0.3}}, "states_at_the_fermi_level_per_eV_per_atom": 0.49, "mean_states_per_eV_per_atom_in_ranges_from_the_fermi_level": {"−1.5 to 0 eV": 0.61, "−0.3 to 0 eV": 0.58, "0 to 0.3 eV": 0.49, "0 to 1.5 eV": 0.66}, "shares_at_the_fermi_level_percent": {"Ca 3d": 43, "Al 3p": 37, "the rest": 19}, "states_at_the_fermi_level_per_eV_per_atom_of_its_element": {"Ca 3d": 0.42, "Zn 3d": 0.006, "Al 3p": 0.48}}, "structure": {"cell": {"a": 4.03, "b": 4.555, "c": 11.797}, "sites": [["Ca", "1a", 0, 0, 0], ["Ca", "1b", 0, 0.5, 0.3055], ["Ca", "1c", 0.5, 0, 0.5077], ["Ca", "1d", 0.5, 0.5, 0.8009], ["Zn", "1a", 0, 0, 0.711], ["Al", "1b", 0, 0.5, 0.5943], ["Al", "1c", 0.5, 0, 0.2168], ["Al", "1d", 0.5, 0.5, 0.0888]], "relaxed_in": "r²SCAN", "starting_structure": "a calculated one from the Alexandria database"}, "ground_state": {"method": "r²SCAN", "program": "our DFT code", "energy_above_hull_meV_per_atom": 36, "magnetic_order": "none"}, "notes_on_the_results": {"notes": ["Within 1.5 eV of the Fermi level the density of states, per eV and atom and averaged over about 0.1 eV, is highest (0.87) at +1.00 eV. Within 1.5 eV of the Fermi level it is lowest (0.47) at −1.35 eV."]}, "run_times": {"this_property": ["Our DFT code, r²SCAN single point with density of states, 2 runs (8 atoms, 216 k-points, 1,440-point k-mesh for the density of states): 25 s each on 16 vCPUs (AMD EPYC).", "Of these, the runs added for the analysis of the shells (methods run: r²SCAN) used 6.7 vCPU-minutes.", "Of these, the runs added for the analysis of the Fermi level (methods run: r²SCAN) used 6.7 vCPU-minutes.", "A calculation may also rest on runs that weren't added for it."]}}